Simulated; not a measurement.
{"formula": "La5RuSn3", "space_group": "P6_3/mcm", "property": "optical response and colour of a metal", "method": {"name": "r²SCAN", "program": "dft", "known_error": "In our tests on 21 metals, its reflectance near 633 nm missed the measured one by 4 percentage points in the median, but by 19 to 28 in copper, TiN and AuAl₂, and in an earlier test by 38 in VN."}, "notes": ["The spectrum is that of independent particles, without local fields or spin–orbit coupling. The free electrons' damping isn't calculated, but taken as 0.1 eV. The transitions between bands are smeared by 0.1 eV, and their lifetimes, which would smooth peaks and dips, are left out.", "A reflectance is a flat surface's at normal incidence, and the colour is that of its mirror reflection in daylight. They and ε are means over polarisations. The film is free-standing and has that mean ε, and the sunlight is AM1.5G. The sphere is far smaller than the wavelength, and a value for a range is a mean over photon energy.", "r²SCAN misplaces the f levels of La, so the transitions from or to them are unreliable.", "The lowest plasmon is taken as the first energy at which ε₁ rises through zero with an ε₂ under 2, or under 5 if that zero is sharp. The strongest peak of energy loss can lie far higher. Over 8 eV ε₁ often grazes zero, so the plasmon can be many eV wide, and another zero could have counted. Its energy hasn't been tested against measurement."], "structure": {"cell": {"a": 9.65, "c": 7.084}, "sites": [["La", "4d", "1/3", "2/3", 0], ["La", "6g", 0.2331, 0, 0.25], ["Ru", "2b", 0, 0, 0], ["Sn", "6g", 0.5912, 0, 0.25]], "relaxed_in": "r²SCAN", "starting_structure": "a guess, made by putting other elements into another crystal's structure, and relaxing or resizing it with learned potentials"}, "values": {"unscreened_plasma_energy_of_free_electrons_eV": 1.68, "least_unscreened_plasma_energy_over_polarisations_eV": 1.31, "polarisation_of_plasmon_and_onset": "along c", "lowest_plasmon_eV": 12.36, "interband_onset_eV": null, "reflectance_percent": {"450 nm": 50, "550 nm": 49, "633 nm": 49, "650 nm": 49}, "permittivity_at_633_nm": {"ε1": 3.5, "ε2": 18}, "interband_ε2": {"0.5 eV": 62, "0.75 eV": 37, "1 eV": 24, "1.25 eV": 23, "1.5 eV": 21, "2 eV": 18, "3 eV": 13, "5 eV": 8.2}, "colour_CIELAB": {"L*": 76, "a*": 0, "b*": -1, "C*": 1}, "sunlight_absorbed_by_an_opaque_piece_percent": 48, "daylight_through_a_10_nm_film_percent": 27, "width_of_hyperbolic_range_eV": 0.0, "absorption_of_a_small_sphere_in_water_um2_per_um3": {"400 to 700 nm": 16, "700 to 1350 nm": 5.9}, "mean_interband_ε2_from_800_to_2500_nm": 31}, "ground_state": {"method": "r²SCAN", "program": "dft", "energy_above_hull_meV_per_atom": 67, "magnetic_order": "none"}, "notes_on_the_results": {"notes": ["The free electrons' plasma energy is 1.68 eV (1.3 across c and 2.2 along c). The plasmon is given for light polarised along c, where the crystal conducts best. That polarisation's ε₁ first rises through zero at 0.29 eV, but with an ε₂ of 106 that is too damped to count as a plasmon. The lowest zero that is sharp, or has little loss, is the plasmon at 12.36 eV.", "For light polarised along c, the ε₂ of the transitions between bands is already over 1 at 0.3 eV, the lowest energy that is looked at, so no onset is given. A clear window, in which it stays under 1 just above the plasmon, is looked for only where the plasmon lies under 5 eV.", "At 633 nm, by axis, ε is 5.9 + 17i across c and −1.1 + 20i along c. Depending on the polarisation, it reflects 46% across c and 55% along c, a contrast of 9 points.", "The absorption of a small sphere of it in water has no strong, clear peak between 0.5 and 5 eV, but rises to 64 μm² per μm³ by 5 eV. The sphere's plasmon needs ε₁ near −3.5 and a small ε₂.", "From 1.41 eV to 2.77 eV, ε₁ is negative for one polarisation and positive for another, and that is the widest of several such stretches. But to count as hyperbolic it has to be larger in size than ε₂ in both, and no such range is 0.05 eV wide. Within that stretch it comes nearest at 2.24 eV, where ε is 6.2 + 16i across c and −4.9 + 16i along c."]}, "run_times": {"this_property": ["r²SCAN single point with independent-particle optics (18 atoms, 150 k-points, 397 bands, k·p interpolation between the k-points): 4.7 min on 4 vCPUs (Intel Xeon)."]}}